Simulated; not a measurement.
{"formula": "Mg3Ru2ZnSn3", "space_group": "P-62m", "property": "optical response and colour of a metal", "method": {"name": "r²SCAN", "program": "dft", "known_error": "In our tests on 21 metals, its reflectance near 633 nm missed the measured one by 4 percentage points in the median, but by 19 to 28 in copper, TiN and AuAl₂, and in an earlier test by 38 in VN."}, "notes": ["The spectrum is that of independent particles, without local fields or spin–orbit coupling. The free electrons' damping isn't calculated, but taken as 0.1 eV. The transitions between bands are smeared by 0.1 eV, and their lifetimes, which would smooth peaks and dips, are left out.", "A reflectance is a flat surface's at normal incidence, and the colour is that of its mirror reflection in daylight. They and ε are means over polarisations. The film is free-standing and has that mean ε, and the sunlight is AM1.5G. The sphere is far smaller than the wavelength, and a value for a range is a mean over photon energy. The dip is the lowest clear local minimum from 390 to 750 nm, and its place is only rough.", "The lowest plasmon is taken as the first energy at which ε₁ rises through zero with an ε₂ under 2, or under 5 if that zero is sharp. The strongest peak of energy loss can lie far higher. Over 8 eV ε₁ often grazes zero, so the plasmon can be many eV wide, and another zero could have counted. Its energy hasn't been tested against measurement."], "structure": {"cell": {"a": 7.458, "c": 3.332}, "sites": [["Mg", "3f", 0.2784, 0, 0], ["Ru", "2c", "1/3", "2/3", 0], ["Zn", "1b", 0, 0, 0.5], ["Sn", "3g", 0.615, 0, 0.5]], "relaxed_in": "r²SCAN", "starting_structure": "a calculated one from the Alexandria database"}, "values": {"unscreened_plasma_energy_of_free_electrons_eV": 3.7, "least_unscreened_plasma_energy_over_polarisations_eV": 3.33, "polarisation_of_plasmon_and_onset": "along c", "lowest_plasmon_eV": 15.82, "interband_onset_eV": null, "reflectance_percent": {"450 nm": 49, "550 nm": 48, "633 nm": 48, "650 nm": 49}, "permittivity_at_633_nm": {"ε1": 6.7, "ε2": 19}, "dip_in_reflectance": {"wavelength_nm": 520, "reflectance_percent": 47}, "interband_ε2": {"0.5 eV": 40, "0.75 eV": 29, "1 eV": 20, "1.25 eV": 20, "1.5 eV": 19, "2 eV": 18, "3 eV": 18, "5 eV": 10}, "colour_CIELAB": {"L*": 75, "a*": 1, "b*": -1, "C*": 2}, "sunlight_absorbed_by_an_opaque_piece_percent": 48, "daylight_through_a_10_nm_film_percent": 24, "width_of_hyperbolic_range_eV": 0.0, "absorption_of_a_small_sphere_in_water_um2_per_um3": {"400 to 700 nm": 11, "700 to 1350 nm": 5.6}, "mean_interband_ε2_from_800_to_2500_nm": 24}, "ground_state": {"method": "r²SCAN", "program": "dft", "energy_above_hull_meV_per_atom": 127, "magnetic_order": "none"}, "notes_on_the_results": {"notes": ["The free electrons' plasma energy is 3.70 eV (3.3 across c and 4.4 along c). The plasmon is given for light polarised along c, where the crystal conducts best. That polarisation's ε₁ first rises through zero at 0.95 eV, but with an ε₂ of 13 that is too damped to count as a plasmon. The lowest zero that is sharp, or has little loss, is the plasmon at 15.82 eV.", "Up to 8 eV, the mean ε₂ of the transitions between bands has a local peak of 22 at 3.9 eV. For light polarised along c, the ε₂ of the transitions between bands is already over 1 at 0.3 eV, the lowest energy that is looked at, so no onset is given. A clear window, in which it stays under 1 just above the plasmon, is looked for only where the plasmon lies under 5 eV.", "At 633 nm, depending on the polarisation, it reflects 46% across c and 53% along c, a contrast of 7 points.", "The absorption of a small sphere of it in water has no strong, clear peak between 0.5 and 5 eV, but rises to 42 μm² per μm³ by 5 eV. The sphere's plasmon needs ε₁ near −3.5 and a small ε₂.", "From 3.66 eV to 3.97 eV, ε₁ is negative for one polarisation and positive for another. But to count as hyperbolic it has to be larger in size than ε₂ in both, and no such range is 0.05 eV wide. Within that stretch it comes nearest at 3.91 eV, where ε is −2.4 + 21i across c and 3.0 + 26i along c."]}, "run_times": {"this_property": ["r²SCAN single point with independent-particle optics (9 atoms, 468 k-points, 117 bands, k·p interpolation between the k-points): 2.4 min on 4 vCPUs (Intel Xeon)."]}}